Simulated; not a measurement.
{"formula": "VFe2Pt8", "space_group": "C2/m", "property": "Bader charges", "method": {"name": "r²SCAN, with Bader's analysis of the density", "program": "our DFT code", "known_error": "In our tests on over 100 crystals, our DFT code's and VASP's mean charges of an element differed by 0.01 e in the median, and by about 0.3 e at most, in perchlorates, where our DFT code's match a calculation with all the electrons."}, "notes": ["Sites are numbered by element in the order of the structure's list, and are given only where an element's atoms differ by 0.05 e or more.", "A Bader charge is not an oxidation state: in a salt it's usually smaller, and in an alloy it also counts how the atoms share the space.", "Our own script averages the atoms' charges, and gives any maximum of the density on a bond between two like atoms of a non-metal or metalloid to those atoms.", "Electrons between the atoms, as in an electride, count as an atom's unless the density has a maximum there.", "The values leave out spin–orbit coupling.", "The remaining notes are on the crystal's structure and ground state.", "r²SCAN puts the magnetic metals Cr, Fe and Co too low in energy beside many of their compounds, so one that has been made can seem unstable, most of all where that element is among its competing phases.", "r²SCAN can give a metal moments that are too large, or that the real one lacks, and can choose the wrong order."], "values": {"mean_charges_e": {"V": 1.42, "Fe": 0.94, "Pt": -0.41}, "charges_of_unlike_sites_e": {"Pt1": -0.44, "Pt2": -0.38, "Pt3": -0.47, "Pt4": -0.35}, "mean_basin_volumes_Å3": {"V": 9.1, "Fe": 9.7, "Pt": 16.6}}, "structure": {"cell": {"a": 13.947, "b": 3.906, "c": 6.194, "beta": 106.77}, "sites": [["V", "2a", 0, 0, 0], ["Fe", "4i", 0.2767, 0, 0.356], ["Pt", "4i", 0.0996, 0, 0.4517], ["Pt", "4i", 0.1813, 0, 0.9162], ["Pt", "4i", 0.3617, 0, 0.8111], ["Pt", "4i", 0.4543, 0, 0.2717]], "relaxed_in": "r²SCAN", "starting_structure": "a calculated one from the Alexandria database"}, "ground_state": {"method": "r²SCAN", "program": "our DFT code", "energy_above_hull_meV_per_atom": 43, "magnetic_order": "ferrimagnetic"}, "run_times": {"this_property": ["Our DFT code, r²SCAN single point with Bader charges (11 atoms, 600 k-points, spin-polarised): 3.4 min on 16 vCPUs (Intel Xeon)."]}}